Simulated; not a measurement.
{"formula": "TaPd5As", "space_group": "P4/mmm", "property": "Bader charges", "method": {"name": "r²SCAN, with Bader's analysis of the density", "program": "our DFT code", "known_error": "In our tests on over 100 crystals, our DFT code's and VASP's mean charges of an element differed by 0.01 e in the median, and by about 0.3 e at most, in perchlorates, where our DFT code's match a calculation with all the electrons."}, "notes": ["Sites are numbered by element in the order of the structure's list, and are given only where an element's atoms differ by 0.05 e or more.", "A Bader charge is not an oxidation state: in a salt it's usually smaller, and in an alloy it also counts how the atoms share the space.", "Our own script averages the atoms' charges, and gives any maximum of the density on a bond between two like atoms of a non-metal or metalloid to those atoms.", "Electrons between the atoms, as in an electride, count as an atom's unless the density has a maximum there.", "The values leave out spin–orbit coupling."], "values": {"mean_charges_e": {"Ta": 1.62, "Pd": -0.32, "As": -0.01}, "charges_of_unlike_sites_e": {"Pd1": -0.46, "Pd2": -0.29}, "mean_basin_volumes_Å3": {"Ta": 13.2, "Pd": 16.6, "As": 15.8}}, "structure": {"cell": {"a": 3.996, "c": 7}, "sites": [["Ta", "1a", 0, 0, 0], ["Pd", "1c", 0.5, 0.5, 0], ["Pd", "4i", 0, 0.5, 0.2735], ["As", "1d", 0.5, 0.5, 0.5]], "relaxed_in": "r²SCAN", "starting_structure": "a calculated one from the Alexandria database"}, "ground_state": {"method": "r²SCAN", "program": "our DFT code", "energy_above_hull_meV_per_atom": 46, "magnetic_order": "none"}, "run_times": {"this_property": ["Our DFT code, r²SCAN single point with Bader charges (7 atoms, 810 k-points): 18 s on 4 vCPUs (AMD EPYC)."]}}